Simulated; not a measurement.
{"formula": "C5HN7", "space_group": "P2_1/c", "property": "effective masses", "method": {"name": "r²SCAN+rVV10 without spin–orbit coupling or phonons, as the bare bands' conductivity masses, averaged over each edge's carriers at 300 K", "program": "The DFT code and BoltzTraP2 26.3.1"}, "notes": ["A carrier's mass is the harmonic mean over directions.", "The distance to the next band is the least at one k-point, among the states within 0.1 eV of the edge.", "Coordinates of k are in the reciprocal axes of the conventional cell.", "The remaining notes are on the crystal's structure and ground state.", "In a crystal of molecules, the gap in r²SCAN+rVV10 was typically 35 to 45% narrower than by G₀W₀ in our tests."], "caution": "Some of these results are doubtful; see the notes after them.", "structure": {"cell": {"a": 7.218, "b": 12.68, "c": 9.223, "beta": 127.82}, "sites": [["C", "4e", 0.015, 0.244, 0.5029], ["C", "4e", 0.0144, 0.5772, 0.1615], ["C", "4e", 0.0764, 0.6796, 0.1494], ["C", "4e", 0.2026, 0.22, 0.6863], ["C", "4e", 0.263, 0.6704, 0.7269], ["H", "4e", 0.3751, 0.7128, 0.4292], ["N", "4e", 0.04, 0.5082, 0.8356], ["N", "4e", 0.1032, 0.6625, 0.547], ["N", "4e", 0.2538, 0.7372, 0.2952], ["N", "4e", 0.3575, 0.2008, 0.8368], ["N", "4e", 0.4317, 0.5157, 0.7734], ["N", "4e", 0.4331, 0.5982, 0.8455], ["N", "4e", 0.4527, 0.0623, 0.2271]], "relaxed_in": "r²SCAN+rVV10", "starting_structure": "a measured one from the Crystallography Open Database"}, "values": {"electron_mass_mₑ": 2.7, "electron_masses_by_direction_mₑ": {"at 15° from [101]": 1.2, "at 2° from [10−1]": 6.4, "along b": 9.1}, "electron_density_of_states_mass_mₑ": 3.4, "effective_density_of_conduction_states_at_300_K_per_cm3": 1.6e+20, "conduction_bottom_at": "zone-boundary point k = (0.5, 0, 0)", "distance_to_the_next_conduction_band_eV": 0.0, "hole_mass_mₑ": 8.0, "hole_masses_by_direction_mₑ": {"at 11° from [101]": 7.0, "along b": 7.3, "at 7° from [10−1]": 11}, "hole_density_of_states_mass_mₑ": 8.2, "effective_density_of_valence_states_at_300_K_per_cm3": 5.9e+20, "valence_top_at": "near k = (0.34, 0, 0.19)", "distance_to_the_next_valence_band_eV": 0.0}, "ground_state": {"method": "r²SCAN+rVV10", "program": "dft", "energy_above_hull_meV_per_atom": 446, "magnetic_order": "none"}, "notes_on_the_results": {"on_the_method": {"known_error": "We have no test on crystals of molecules or on bands as narrow as its holes', whose masses depend strongly on the functional, and whose real carriers often hop as small polarons."}}, "run_times": {"this_property": ["r²SCAN+rVV10 single point with band energies, 6 runs (52 atoms, 20 k-points): from 7 s (bands at 33 k-points) to 2.1 min (bands at 320 k-points) on 16 vCPUs, summing to 6.3 min.", "BoltzTraP2, band interpolation and Boltzmann transport (52 atoms, 8 bands, 469 irreducible k-points): 3 s on 4 vCPUs (Intel Xeon).", "Together these used 1.7 vCPU-hours."]}}